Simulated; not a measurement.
{"material": "amorphous Al₀.₈Ca₀.₂O₀.₈₅N₀.₃₇ on 4H-SiC", "family": "amorphous insulators on GaN and silicon carbide", "design": {"channel": "4H-SiC", "host": "Al", "guest": "Ca", "share": 0.2, "nitrogen": 0.3}, "what": "one cell of amorphous Al₀.₈Ca₀.₂O₀.₈₅N₀.₃₇", "formula": "Al44Ca11N20O47", "method": "Quenched from the melt with the learned potential PET-MAD, which also gave the vibrations, and relaxed with its cell in r²SCAN (our DFT code). The gap with vibrations is from one snapshot, so its difference from the gap at rest is noisy. A gap is at Γ. It passes over one filled level for every 20 anions, and up to as many empty ones that are spread over fewer than ten atoms. The optical permittivity is from r²SCAN in VASP.", "check_against_measurements": {"summary": "Barriers for holes were compared with 18 photoemission values from three groups, mostly of simple oxides on GaN. A change of insulator within one group's values was 0.63 eV off, against 1.03 eV for predicting no change, but among the metal oxides alone it was hardly better than predicting no change. Barriers for electrons failed the same check (1.6 eV off, no better than no change), and oxynitrides, the interface's own dipole and the other properties are unchecked.", "properties": {"barrier for holes": {"bar": "missed, with an error in a change of 0.63 eV, where 0.5 was allowed and predicting no change gives 1.03", "least_change_taken_as_resolved": "0.65 eV"}}, "failed": {"barrier for electrons": "an error in a change of 1.63 eV, against a bar of 0.50 and 1.60 for predicting no change"}}, "known_limit": "Against 12 measured cases on GaN and SiC, ten of this method's conduction edges were within about 0.8 eV, as often high as low. MgO's was about 3 eV too low, and that of an oxide of Al and Ti 1.5 eV too high. So a change in the barrier for electrons between insulators was no better than predicting none.", "caveats": ["By our own rule, a cell is partly crystallised if its cations' strongest Bragg peak is over half a perfect crystal's. Glassy ones have 0.15 to 0.4 of it, and some lie between.", "The hybrid's gaps of these glasses can miss those of real films by about 2 eV either way. Silica's is 9.9 eV against a measured 8.9 (Afanas'ev and Stesmans, 2000), and MgO's barriers on GaN are 2.3 eV for holes and 0.1 for electrons, against a measured 1.2 and 2.8 (Supardan and colleagues, 2019)."], "quench_ps": 14.1, "partly_crystallised": false, "gap_ev": {"r2scan": 3.23, "hse06": 4.061, "dielectric_dependent_pbe0": 5.374, "dielectric_dependent_pbe0_with_vibrations": 5.051}, "cations": {"Al": {"anions_around": 4.068, "median_bond_angstrom": 1.821}, "Ca": {"anions_around": 5.909, "median_bond_angstrom": 2.428}}, "largest_force_left_ev_angstrom": 0.022, "structure_from_learned_potential": {"lattice_angstrom": [[11.599, 0.0, 0.0], [0.0, 11.599, 0.0], [0.0, 0.0, 11.599]], "sites_fractional": [["O", 0.8307, 0.7512, 0.3572], ["Ca", 0.7985, 0.2741, 0.7929], ["O", 0.7034, 0.5446, 0.3443], ["Al", 0.829, 0.0315, 0.5315], ["Al", 0.4529, 0.7352, 0.9096], ["Al", 0.7146, 0.8671, 0.341], ["Al", 0.9124, 0.6363, 0.6843], ["O", 0.4679, 0.6061, 0.9952], ["N", 0.8275, 0.9502, 0.2586], ["O", 0.7458, 0.903, 0.4944], ["Al", 0.0232, 0.3018, 0.0029], ["Al", 0.4814, 0.3657, 0.761], ["Ca", 0.5409, 0.1894, 0.9228], ["Al", 0.7211, 0.3337, 0.1181], ["O", 0.5002, 0.4115, 0.9073], ["O", 0.4647, 0.8675, 0.9807], ["Al", 0.3711, 0.1952, 0.6534], ["O", 0.2627, 0.4417, 0.9387], ["Al", 0.1979, 0.6762, 0.9845], ["O", 0.8181, 0.6663, 0.1471], ["O", 0.2377, 0.121, 0.6214], ["Al", 0.3618, 0.24, 0.1781], ["Al", 0.7506, 0.0247, 0.7721], ["Ca", 0.0195, 0.07, 0.8843], ["Al", 0.0766, 0.8718, 0.0705], ["Al", 0.2921, 0.4216, 0.6229], ["Al", 0.7545, 0.0817, 0.2964], ["Ca", 0.2364, 0.1026, 0.3911], ["O", 0.3484, 0.3931, 0.1492], ["O", 0.1366, 0.2304, 0.9233], ["Ca", 0.7542, 0.3469, 0.3698], ["O", 0.7169, 0.2662, 0.9815], ["Al", 0.6055, 0.9229, 0.9502], ["O", 0.2076, 0.8194, 0.0212], ["O", 0.3695, 0.6912, 0.5498], ["N", 0.0247, 0.573, 0.2943], ["O", 0.9521, 0.3806, 0.8901], ["Al", 0.9848, 0.1951, 0.3846], ["O", 0.5874, 0.7764, 0.3734], ["N", 0.6043, 0.0166, 0.3315], ["N", 0.3951, 0.5013, 0.7214], ["O", 0.6164, 0.2942, 0.4901], ["Al", 0.5143, 0.9197, 0.4267], ["Al", 0.4758, 0.6282, 0.6591], ["Al", 0.9236, 0.6907, 0.2564], ["Al", 0.5878, 0.6164, 0.4117], ["N", 0.0225, 0.7494, 0.7006], ["Al", 0.5572, 0.1437, 0.2326], ["O", 0.0921, 0.9801, 0.7292], ["O", 0.9498, 0.1771, 0.0644], ["N", 0.0876, 0.3783, 0.1209], ["O", 0.8299, 0.0996, 0.8822], ["O", 0.8268, 0.6825, 0.574], ["Ca", 0.811, 0.8568, 0.0832], ["Al", 0.0899, 0.129, 0.1561], ["O", 0.6888, 0.0143, 0.0427], ["Al", 0.5771, 0.5002, 0.0017], ["Al", 0.8654, 0.8004, 0.4936], ["Al", 0.4779, 0.3376, 0.4418], ["O", 0.224, 0.5137, 0.5213], ["N", 0.548, 0.701, 0.7847], ["O", 0.2492, 0.7001, 0.3644], ["N", 0.1732, 0.3605, 0.7116], ["O", 0.4581, 0.144, 0.1033], ["O", 0.9725, 0.4984, 0.6703], ["Al", 0.1439, 0.6735, 0.2506], ["O", 0.9665, 0.8613, 0.9585], ["O", 0.8409, 0.1408, 0.4177], ["N", 0.7556, 0.115, 0.6417], ["N", 0.6047, 0.4501, 0.1462], ["O", 0.9526, 0.3405, 0.3479], ["O", 0.687, 0.7951, 0.9566], ["Al", 0.4748, 0.4269, 0.236], ["O", 0.8314, 0.8991, 0.7443], ["N", 0.9667, 0.9243, 0.4929], ["N", 0.0391, 0.8066, 0.2172], ["Al", 0.9277, 0.8077, 0.8192], ["Al", 0.2197, 0.4518, 0.0901], ["O", 0.363, 0.9255, 0.4018], ["O", 0.3097, 0.6705, 0.8754], ["Al", 0.7359, 0.5431, 0.1961], ["O", 0.7048, 0.5457, 0.9411], ["O", 0.2067, 0.8749, 0.5733], ["N", 0.7103, 0.2003, 0.2036], ["O", 0.6122, 0.2965, 0.7301], ["Ca", 0.9031, 0.552, 0.9828], ["Al", 0.9767, 0.9392, 0.316], ["Al", 0.244, 0.3101, 0.8511], ["O", 0.2337, 0.1703, 0.1974], ["Al", 0.0546, 0.8781, 0.6177], ["Al", 0.9804, 0.4313, 0.223], ["Al", 0.2352, 0.9811, 0.6835], ["Al", 0.7866, 0.1344, 0.0305], ["N", 0.8386, 0.4307, 0.1548], ["O", 0.5151, 0.8947, 0.579], ["N", 0.5997, 0.0027, 0.8161], ["Al", 0.3833, 0.5243, 0.8859], ["Al", 0.0218, 0.3806, 0.7545], ["O", 0.1178, 0.0171, 0.0566], ["N", 0.4665, 0.2678, 0.2968], ["Al", 0.1168, 0.2235, 0.6319], ["N", 0.3745, 0.3127, 0.5527], ["N", 0.3786, 0.2456, 0.8028], ["Ca", 0.6659, 0.7873, 0.6371], ["Ca", 0.0443, 0.4626, 0.473], ["O", 0.0916, 0.233, 0.4857], ["Al", 0.6257, 0.1995, 0.6093], ["Al", 0.3001, 0.8085, 0.4726], ["O", 0.2128, 0.605, 0.1237], ["O", 0.5886, 0.6161, 0.5613], ["Ca", 0.17, 0.6234, 0.737], ["Al", 0.3296, 0.5859, 0.4388], ["O", 0.4945, 0.1147, 0.6199], ["O", 0.9839, 0.2393, 0.706], ["Al", 0.6861, 0.6752, 0.8671], ["Al", 0.4946, 0.9825, 0.7019], ["Ca", 0.3138, 0.9836, 0.9932], ["O", 0.8363, 0.6747, 0.8154], ["O", 0.0789, 0.6216, 0.9143], ["O", 0.3547, 0.9675, 0.7679], ["N", 0.0488, 0.0797, 0.2993], ["N", 0.4563, 0.5099, 0.3749]]}, "structure_after_r2scan": {"lattice_angstrom": [[11.728, 0.012, 0.084], [0.012, 11.388, -0.061], [0.084, -0.061, 11.584]], "sites_fractional": [["O", 0.8335, 0.7474, 0.3568], ["Ca", 0.7957, 0.2789, 0.7928], ["O", 0.7023, 0.5423, 0.3436], ["Al", 0.8299, 0.0318, 0.5297], ["Al", 0.4476, 0.7409, 0.909], ["Al", 0.7208, 0.8655, 0.3389], ["Al", 0.9099, 0.6341, 0.6828], ["O", 0.4664, 0.6102, 0.9945], ["N", 0.8339, 0.9493, 0.2558], ["O", 0.7487, 0.9017, 0.4926], ["Al", 0.0154, 0.2982, 0.0045], ["Al", 0.4795, 0.366, 0.7649], ["Ca", 0.5376, 0.184, 0.9181], ["Al", 0.7226, 0.3369, 0.1154], ["O", 0.494, 0.4099, 0.9116], ["O", 0.4609, 0.8752, 0.9826], ["Al", 0.3695, 0.1917, 0.649], ["O", 0.2608, 0.4381, 0.9438], ["Al", 0.1952, 0.674, 0.9894], ["O", 0.8199, 0.6703, 0.1449], ["O", 0.2339, 0.12, 0.6224], ["Al", 0.3734, 0.2372, 0.1834], ["Al", 0.7501, 0.0253, 0.767], ["Ca", 0.0157, 0.0708, 0.8851], ["Al", 0.0758, 0.8784, 0.0722], ["Al", 0.2911, 0.4193, 0.6214], ["Al", 0.7604, 0.0826, 0.2923], ["Ca", 0.2371, 0.1089, 0.4023], ["O", 0.3498, 0.3898, 0.1543], ["O", 0.131, 0.2326, 0.9211], ["Ca", 0.7516, 0.3462, 0.372], ["O", 0.7089, 0.2695, 0.9787], ["Al", 0.6019, 0.9237, 0.9473], ["O", 0.2077, 0.8178, 0.0362], ["O", 0.3694, 0.6934, 0.5482], ["N", 0.0258, 0.5712, 0.2895], ["O", 0.9516, 0.3859, 0.8961], ["Al", 0.9838, 0.1986, 0.389], ["O", 0.5919, 0.7746, 0.3662], ["N", 0.6115, 0.0151, 0.3274], ["N", 0.3942, 0.5006, 0.7211], ["O", 0.6132, 0.2996, 0.4942], ["Al", 0.5189, 0.9177, 0.4192], ["Al", 0.474, 0.6311, 0.6585], ["Al", 0.9268, 0.6927, 0.2524], ["Al", 0.5875, 0.6162, 0.411], ["N", 0.0218, 0.7459, 0.6948], ["Al", 0.5662, 0.1423, 0.2312], ["O", 0.0921, 0.9757, 0.7304], ["O", 0.9331, 0.1778, 0.0538], ["N", 0.0934, 0.3444, 0.1354], ["O", 0.8246, 0.101, 0.8763], ["O", 0.8266, 0.6784, 0.5723], ["Ca", 0.8085, 0.8621, 0.0776], ["Al", 0.1051, 0.1481, 0.1635], ["O", 0.6844, 0.0171, 0.0386], ["Al", 0.5753, 0.5021, 0.9999], ["Al", 0.8671, 0.7981, 0.4926], ["Al", 0.4772, 0.3387, 0.4418], ["O", 0.2235, 0.5148, 0.5226], ["N", 0.5451, 0.705, 0.7838], ["O", 0.2502, 0.6993, 0.362], ["N", 0.1714, 0.364, 0.7137], ["O", 0.466, 0.1383, 0.1055], ["O", 0.9651, 0.4917, 0.6719], ["Al", 0.1442, 0.6734, 0.2501], ["O", 0.9696, 0.8657, 0.9568], ["O", 0.8414, 0.1417, 0.4159], ["N", 0.7551, 0.1189, 0.6386], ["N", 0.6078, 0.4563, 0.1446], ["O", 0.947, 0.3438, 0.3526], ["O", 0.6812, 0.7936, 0.9596], ["Al", 0.4791, 0.4295, 0.2357], ["O", 0.8358, 0.9009, 0.7397], ["N", 0.967, 0.9257, 0.4908], ["N", 0.0424, 0.8086, 0.2189], ["Al", 0.9309, 0.8108, 0.8156], ["Al", 0.2186, 0.4385, 0.0957], ["O", 0.3684, 0.9256, 0.3958], ["O", 0.3065, 0.6711, 0.8788], ["Al", 0.7385, 0.5462, 0.1965], ["O", 0.7008, 0.5426, 0.9317], ["O", 0.2033, 0.8776, 0.5642], ["N", 0.7141, 0.2026, 0.2019], ["O", 0.6092, 0.297, 0.733], ["Ca", 0.8963, 0.5606, 0.9783], ["Al", 0.981, 0.9438, 0.3145], ["Al", 0.241, 0.3084, 0.8505], ["O", 0.2547, 0.1521, 0.2025], ["Al", 0.0543, 0.8782, 0.6137], ["Al", 0.9795, 0.4259, 0.2247], ["Al", 0.2338, 0.9769, 0.6832], ["Al", 0.7827, 0.1374, 0.0244], ["N", 0.8428, 0.4326, 0.1499], ["O", 0.5216, 0.8916, 0.57], ["N", 0.6009, 0.9972, 0.8085], ["Al", 0.3799, 0.5243, 0.8898], ["Al", 0.021, 0.3801, 0.7603], ["O", 0.1176, 0.0267, 0.0642], ["N", 0.4783, 0.2705, 0.2948], ["Al", 0.1154, 0.2239, 0.6358], ["N", 0.3633, 0.3051, 0.5408], ["N", 0.3754, 0.2458, 0.7979], ["Ca", 0.6675, 0.7872, 0.6351], ["Ca", 0.0438, 0.4645, 0.4756], ["O", 0.0867, 0.2402, 0.4912], ["Al", 0.6247, 0.2005, 0.6096], ["Al", 0.3021, 0.8103, 0.469], ["O", 0.2082, 0.595, 0.1244], ["O", 0.5868, 0.617, 0.5606], ["Ca", 0.1684, 0.6231, 0.7395], ["Al", 0.329, 0.5855, 0.4386], ["O", 0.4955, 0.1147, 0.6173], ["O", 0.9859, 0.2349, 0.7143], ["Al", 0.6818, 0.6765, 0.8639], ["Al", 0.4961, 0.978, 0.6947], ["Ca", 0.3198, 0.9811, 0.0675], ["O", 0.8342, 0.6783, 0.8145], ["O", 0.0766, 0.6242, 0.9173], ["O", 0.3582, 0.9553, 0.75], ["N", 0.0543, 0.0881, 0.3008], ["N", 0.4571, 0.5104, 0.3761]]}, "run_times": ["r²SCAN and HSE06 on the channel's crystal in our DFT code (8 atoms): 8 s on 16 vCPUs (Intel Xeon).", "melt, quench and vibrations of the glass with PET-MAD, 6 runs (122 atoms): 1,854 to 3,709 s each on 4 vCPUs (AMD EPYC).", "r²SCAN relaxation of the glass in our DFT code, 6 runs (122 atoms): 168 to 503 s each on 16 vCPUs (AMD EPYC, Intel Xeon).", "levels of the glass in our DFT code, once with HSE06 and twice with dielectric-dependent PBE0, 6 runs (122 atoms): 201 to 718 s each on 16 vCPUs (Intel Xeon).", "melt and quench of the insulator on the channel with PET-MAD, 10 runs (298 atoms): 1,309 to 1,564 s each on 16 vCPUs (AMD EPYC).", "r²SCAN relaxation of the stack in our DFT code, 10 runs (394 atoms): 174 to 1,010 s each on 16 vCPUs (AMD EPYC, Intel Xeon)."]}